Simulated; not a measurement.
{"formula": "BaIr8P4", "space_group": "I4/m", "property": "relaxed structure and formation energy", "method": {"name": "r²SCAN", "program": "our DFT code", "known_error": "On compounds other than oxides and halides in our tests, it missed measured formation enthalpies by 0.06 eV per atom and volumes by 1.6% on average. Its competing phases and elements may have used any of our builds. Put on one zero, their energies agreed within 0.13 meV per atom in nine of ten, but about one magnetic run in fifty ended in another state."}, "notes": ["A learned potential took the relaxation's first steps, and DFT finished it. No distortion of lower symmetry was looked for, except any that an order of spins or orbitals brings, so the crystal may be unstable against one.", "The values with spin–orbit coupling rest on a further run, with no atom moved. All the others leave it out. In our tests on six compounds, our DFT code and VASP differed by 0.01 eV per atom on average in the coupling's effect on the formation energy.", "The hull is built from a list of measured and predicted phases of these elements, in the same method. Most of those were relaxed by a learned potential and then loosely by DFT, which in a few left the potential's cell as it was.", "In our tests the cohesive energies of 22 transition metals missed by 0.4 eV per atom on average, and a compound carries its elements' errors in proportion.", "The states at the Fermi level are averaged over about 0.1 eV.", "A label such as Ir1 counts that element's sites, in the structure's order.", "The formation energy is relative to bcc Ba, fcc Ir and black P (measured enthalpies usually start from red P or else from white P, which lies higher).", "Our list of phases has no other structure of this formula, so none was compared."], "values": {"formation_energy_eV_per_atom": -0.579, "energy_above_hull_meV_per_atom": 29, "cohesive_energy_eV_per_atom": 6.16, "band_gap_eV": 0.0, "states_at_fermi_level_per_eV_per_atom": 0.35, "unenhanced_sommerfeld_coefficient_mJ_per_K2_per_mol_of_atoms": 0.83, "density_g_per_cm3": 13.98, "volume_Å3_per_atom": 16.44, "magnetic_order": "none", "formation_energy_with_spin_orbit_eV_per_atom": -0.56, "band_gap_with_spin_orbit_eV": 0.0, "states_at_fermi_level_with_spin_orbit_per_eV_per_atom": 0.34, "dimensions_of_bonding": 3, "is_polar": false, "nearest_neighbours_Å": {"Ir–P": 2.22, "Ba–P": 3.44}, "neighbours": {"Ba": "8 P at 3.44 Å [BaP₈ cube]", "Ir1": "3 P (2 at 2.37 and 1 at 2.44 Å) and 8 Ir (3 at 2.78, 4 at 2.81 and 1 at 2.83 Å)", "Ir2": "2 P at 2.22 and 2.30 Å (123° apart) and 5 Ir (2 at 2.71 and 3 at 2.78 Å) [2 more P at 2.92 Å]", "P": "5 Ir at 2.22 to 2.44 Å and 2 Ba at 3.44 Å"}, "shortest_distances_of_other_pairs_Å": {"Ba–Ir": 3.65, "Ba–Ba": 3.96}, "lowest_mixture_of_other_formulas": [{"formula": "Ir2P", "space_group": "Fm-3m", "share_of_atoms": 0.462, "formation_energy_eV_per_atom": -0.475, "structure_is_from": "the Materials Project"}, {"formula": "BaIr2P2", "space_group": "C2/c", "share_of_atoms": 0.385, "formation_energy_eV_per_atom": -1.009, "structure_is_from": "Alexandria"}, {"formula": "Ir", "share_of_atoms": 0.154}], "energy_above_that_mixture_meV_per_atom": 29}, "structure": {"cell": {"a": 10.385, "c": 3.963}, "sites": [["Ba", "2a", 0, 0, 0], ["Ir", "8h", 0.0142, 0.3647, 0], ["Ir", "8h", 0.2525, 0.6614, 0], ["P", "8h", 0.2363, 0.4404, 0]], "relaxed_in": "r²SCAN", "before_relaxation": {"source": "a calculated one from the Open Quantum Materials Database", "space_group": "I4/m", "cell": {"a": 10.458, "c": 3.996}, "sites": [["Ba", "2a", 0, 0, 0], ["Ir", "8h", 0.0141, 0.3648, 0], ["Ir", "8h", 0.2521, 0.6615, 0], ["P", "8h", 0.2362, 0.4402, 0]]}}, "notes_on_the_results": {"notes": ["Through its 8 P, Ba shares faces with 2 Ba, edges with 12 Ir, and corners with 16 Ir. Through its 3 P, Ir1 shares an edge with 1 Ba, and corners with 4 Ba and 12 Ir (Ir–P–Ir 72 to 120°). Through its 2 P, Ir2 shares edges with 2 Ba, and corners with 8 Ir (Ir–P–Ir 73 to 147°).", "The BaIr₂P₂ in the mixture lies 28 meV per atom below a measured form, which is in space group I4/mmm (COD 1531850).", "The relaxed crystal is itself among the listed phases, one from OQMD.", "No lower state came from starting with parallel spins."]}, "run_times": {"relaxation_and_ground_state": ["The learned potential PET-MAD, first guess at the structure, which DFT may not use (13 atoms): 17 s on 4 vCPUs (AMD EPYC).", "Our DFT code, r²SCAN single point, 4 runs (13 atoms): from 14 s (160 k-points, light settings) to 26 s (160 k-points, spin-polarised, light settings) on 4 vCPUs (Intel Xeon), summing to 81 s.", "Our DFT code, r²SCAN single point (13 atoms, 648 k-points): 17 s on 16 vCPUs (Intel Xeon).", "Our DFT code, r²SCAN relaxation (13 atoms, 180 k-points, 6 steps): 8 s on 16 vCPUs (AMD EPYC).", "Our DFT code, r²SCAN single point with band energies (13 atoms, 320 k-points, bands at 166 k-points): 11 s on 16 vCPUs (AMD EPYC).", "Our DFT code, r²SCAN single point with density of states (13 atoms, 81 k-points, 648-point k-mesh for the density of states): 9 s on 16 vCPUs (Intel Xeon).", "Our DFT code, r²SCAN+SOC single point with density of states (13 atoms, 81 k-points, 648-point k-mesh for the density of states): 19 s on 16 vCPUs (AMD EPYC).", "Together these used 24 vCPU-minutes."]}}